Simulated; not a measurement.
{"formula": "BaMg5As4", "space_group": "P-3m1", "property": "effective masses", "method": {"name": "r²SCAN without spin–orbit coupling or phonons, as the bare bands' conductivity masses, averaged over each edge's carriers at 300 K", "program": "The DFT code and BoltzTraP2 26.3.1", "known_error": "In our tests against HSE06 with spin–orbit coupling, r²SCAN's mean masses were 8% off for the electrons of 12 semiconductors and 13% off for the holes of nine, which were mostly too light."}, "notes": ["A carrier's mass is the harmonic mean over directions.", "The distance to the next band is the least at one k-point, among the states within 0.1 eV of the edge.", "The remaining notes are on the crystal's structure and ground state.", "The gap in r²SCAN is typically 20 to 30% too narrow, by our tests."], "structure": {"cell": {"a": 4.373, "c": 14.499}, "sites": [["Ba", "1a", 0, 0, 0], ["Mg", "1b", 0, 0, 0.5], ["Mg", "2d", "1/3", "2/3", 0.2051], ["Mg", "2d", "1/3", "2/3", 0.6627], ["As", "2d", "1/3", "2/3", 0.3931], ["As", "2d", "1/3", "2/3", 0.8507]], "relaxed_in": "r²SCAN", "starting_structure": "a calculated one, made by putting other elements into a structure from the Materials Project or the Crystallography Open Database and relaxing it with the learned potential PET-OMat"}, "values": {"electron_mass_mₑ": 0.48, "electron_masses_by_direction_mₑ": {"in the ab plane": 0.34, "along c": 2.6}, "electron_density_of_states_mass_mₑ": 1.4, "effective_density_of_conduction_states_at_300_K_per_cm3": 4.3e+19, "conduction_bottom_at": "L", "distance_to_the_next_conduction_band_eV": 0.56, "hole_mass_mₑ": 0.39, "hole_masses_by_direction_mₑ": {"in the ab plane": 1.1, "along c": 0.17}, "hole_density_of_states_mass_mₑ": 0.52, "effective_density_of_valence_states_at_300_K_per_cm3": 9.5e+18, "valence_top_at": "Γ", "distance_to_the_next_valence_band_eV": 0.17}, "ground_state": {"method": "r²SCAN", "program": "dft", "energy_above_hull_meV_per_atom": 27, "magnetic_order": "none"}, "run_times": {"this_property": ["r²SCAN single point with band energies (10 atoms, 54 k-points, bands at 27 k-points): 10 s on 4 vCPUs (AMD EPYC).", "r²SCAN single point with band energies, 5 runs (10 atoms, 54 k-points): from 8 s (bands at 141 k-points) to 16 s (bands at 320 k-points) on 16 vCPUs (AMD EPYC), summing to 62 s.", "BoltzTraP2, band interpolation and Boltzmann transport (10 atoms, 5 bands, 639 irreducible k-points): 29 s on 4 vCPUs (AMD EPYC).", "Together these used 19 vCPU-minutes."]}}